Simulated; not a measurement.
{"series": "The ions of BMe₃₋ₙFₙ, in the gas", "what_changes": "the number of Me ligands that F replaces, n", "about": "These values are gathered from the members' own records, and the series may have further members that aren't given here. A pair of members is compared in the methods that have both. The methods disagree on it if two put it in opposite orders, each by more than any stated margin, and it's otherwise too close to tell if one is within that margin. Signs are counted likewise. A percentage is null where the mean size is within the margin. Agreement between methods doesn't show that they're right.", "quantities": [{"quantity": "the vertical ionisation energy, in eV", "methods_and_checks": ["Single points in PySCF, in a triple-zeta basis with diffuse functions (quadruple zeta for CCSD(T)), on ωB97X-D3(BJ) structures, with a shared spin–orbit shift and, unless the value is vertical, zero-point energy. A member may never have been made. The check that follows covers only the members that are marked as within it. On 58 measured vertical ionisation energies of main-group molecules (all closed-shell, and mostly halides, hydrides and organics), ωB97M-V is off by a mean of 0.14 eV (1.3%), which passes the limit of 3% that was set beforehand, as do its trends."], "members": [{"member": "BMe3", "note": "It's within the check.", "ωB97M-V": 10.82, "PBE0-D3(BJ)": 10.58, "r²SCAN-D4": 10.39, "B2GP-PLYP-D3(BJ)": 10.84, "CCSD(T)": 11.01}, {"member": "BMe2F", "note": "It's within the check.", "ωB97M-V": 11.18, "PBE0-D3(BJ)": 10.99, "r²SCAN-D4": 10.77, "B2GP-PLYP-D3(BJ)": 11.23, "CCSD(T)": 11.4}, {"member": "BMeF2", "note": "It's within the check.", "ωB97M-V": 13.08, "PBE0-D3(BJ)": 12.89, "r²SCAN-D4": 12.63, "B2GP-PLYP-D3(BJ)": 13.15, "CCSD(T)": 13.29}, {"member": "BF3", "note": "It's within the check. ωB97M-V is 0.55 eV from CCSD(T) for this value, so the main value is unsure.", "ωB97M-V": 15.53, "PBE0-D3(BJ)": 15.25, "r²SCAN-D4": 14.77, "B2GP-PLYP-D3(BJ)": 15.74, "CCSD(T)": 16.08}], "agreement": {"margin": 0.05, "all methods": {"on_each_member's_sign": {"agree": 4, "disagree": 0}, "on_each_pair's_order": {"agree": 6, "disagree": 0}}, "PBE0-D3(BJ) against ωB97M-V": {"on_each_member's_sign": {"agree": 4, "disagree": 0}, "on_each_pair's_order": {"agree": 6, "disagree": 0}, "mean_difference": -0.225, "mean_absolute_difference_as_percent_of_the_mean_size": 1.8, "mean_absolute_difference_in_changes_between_members_as_percent_of_their_mean_size": 2.0}, "r²SCAN-D4 against ωB97M-V": {"on_each_member's_sign": {"agree": 4, "disagree": 0}, "on_each_pair's_order": {"agree": 6, "disagree": 0}, "mean_difference": -0.512, "mean_absolute_difference_as_percent_of_the_mean_size": 4.1, "mean_absolute_difference_in_changes_between_members_as_percent_of_their_mean_size": 6.7}, "B2GP-PLYP-D3(BJ) against ωB97M-V": {"on_each_member's_sign": {"agree": 4, "disagree": 0}, "on_each_pair's_order": {"agree": 6, "disagree": 0}, "mean_difference": 0.0875, "mean_absolute_difference_as_percent_of_the_mean_size": 0.7, "mean_absolute_difference_in_changes_between_members_as_percent_of_their_mean_size": 3.7}, "CCSD(T) against ωB97M-V": {"on_each_member's_sign": {"agree": 4, "disagree": 0}, "on_each_pair's_order": {"agree": 6, "disagree": 0}, "mean_difference": 0.292, "mean_absolute_difference_as_percent_of_the_mean_size": 2.3, "mean_absolute_difference_in_changes_between_members_as_percent_of_their_mean_size": 6.8}}}, {"quantity": "the adiabatic ionisation energy, in eV", "methods_and_checks": ["Single points in PySCF, in a triple-zeta basis with diffuse functions (quadruple zeta for CCSD(T)), on ωB97X-D3(BJ) structures, with a shared spin–orbit shift and, unless the value is vertical, zero-point energy. A member may never have been made. Each ion has the lowest form that any start reached. Other isomers weren't searched for, and may lie lower. The check that follows covers only the members that are marked as within it. On 34 measured adiabatic ionisation energies of main-group molecules (mostly small hydrides, halides and alkyls, and none of Ga, In, Sn or Zn), ωB97M-V is off by a mean of 0.16 eV (1.6%), which passes the limit of 3% that was set beforehand, as do its trends."], "members": [{"member": "BMe3", "note": "It's within the check.", "ωB97M-V": 9.79, "PBE0-D3(BJ)": 9.61, "r²SCAN-D4": 9.47, "B2GP-PLYP-D3(BJ)": 9.8, "CCSD(T)": 9.95}, {"member": "BMe2F", "note": "It's within the check.", "ωB97M-V": 10.37, "PBE0-D3(BJ)": 10.2, "r²SCAN-D4": 10.04, "B2GP-PLYP-D3(BJ)": 10.39, "CCSD(T)": 10.52}, {"member": "BMeF2", "note": "It's within the check. BMeF2⁺ keeps 1 imaginary mode, of up to 85i cm⁻¹, which pushing the atoms that way didn't remove.", "ωB97M-V": 11.74, "PBE0-D3(BJ)": 11.62, "r²SCAN-D4": 11.46, "B2GP-PLYP-D3(BJ)": 11.72, "CCSD(T)": 11.8}, {"member": "BF3", "note": "It's within the check. ωB97M-V's adiabatic ionisation energy is 0.49 eV (3%) below the measured value that our check had for this molecule. CCSD(T) is within 0.09 eV of it. ωB97M-V is 0.41 eV from CCSD(T) for this value, so the main value is unsure.", "ωB97M-V": 15.22, "PBE0-D3(BJ)": 15.07, "r²SCAN-D4": 14.8, "B2GP-PLYP-D3(BJ)": 15.46, "CCSD(T)": 15.62}], "agreement": {"margin": 0.05, "all methods": {"on_each_member's_sign": {"agree": 4, "disagree": 0}, "on_each_pair's_order": {"agree": 6, "disagree": 0}}, "PBE0-D3(BJ) against ωB97M-V": {"on_each_member's_sign": {"agree": 4, "disagree": 0}, "on_each_pair's_order": {"agree": 6, "disagree": 0}, "mean_difference": -0.155, "mean_absolute_difference_as_percent_of_the_mean_size": 1.3, "mean_absolute_difference_in_changes_between_members_as_percent_of_their_mean_size": 1.1}, "r²SCAN-D4 against ωB97M-V": {"on_each_member's_sign": {"agree": 4, "disagree": 0}, "on_each_pair's_order": {"agree": 6, "disagree": 0}, "mean_difference": -0.337, "mean_absolute_difference_as_percent_of_the_mean_size": 2.9, "mean_absolute_difference_in_changes_between_members_as_percent_of_their_mean_size": 2.4}, "B2GP-PLYP-D3(BJ) against ωB97M-V": {"on_each_member's_sign": {"agree": 4, "disagree": 0}, "on_each_pair's_order": {"agree": 6, "disagree": 0}, "mean_difference": 0.0625, "mean_absolute_difference_as_percent_of_the_mean_size": 0.6, "mean_absolute_difference_in_changes_between_members_as_percent_of_their_mean_size": 4.5}, "CCSD(T) against ωB97M-V": {"on_each_member's_sign": {"agree": 4, "disagree": 0}, "on_each_pair's_order": {"agree": 6, "disagree": 0}, "mean_difference": 0.192, "mean_absolute_difference_as_percent_of_the_mean_size": 1.6, "mean_absolute_difference_in_changes_between_members_as_percent_of_their_mean_size": 5.8}}}, {"quantity": "the peak of the total cross section for ionisation by electrons, in Å²", "methods_and_checks": ["The binary-encounter-Bethe (BEB) model, on PySCF's Hartree–Fock orbitals with its threshold moved to DFT's ionisation energy, or on G₀W₀'s levels from ωB97X-D3(BJ). Both have core potentials beyond Ne. On 13 measured peak cross sections of main-group molecules (etchants, CO2 and halides of Si, Ga, Ge and Sn), BEB on Hartree–Fock's levels is off by a mean of 1.54 Å² (20.6%), and it misses the limits that were set beforehand (20% in values, 50% in their differences, and 85% of those with the right sign). On those 13, BEB on G₀W₀'s levels is off by 22.7%, and misses the limits too. On 7 more (alcohols, oxides of nitrogen and C2H2), which are too few to judge, the two are off by 12.5% and 20.6%, or 16.1% and 19.5% with a rough value for SiMe4."], "members": [{"member": "BMe3", "BEB on Hartree–Fock's levels": 11.1, "BEB on G₀W₀'s levels": 11.8}, {"member": "BMe2F", "BEB on Hartree–Fock's levels": 8.22, "BEB on G₀W₀'s levels": 8.94}, {"member": "BMeF2", "BEB on Hartree–Fock's levels": 5.98, "BEB on G₀W₀'s levels": 6.62}, {"member": "BF3", "BEB on Hartree–Fock's levels": 4.17, "BEB on G₀W₀'s levels": 4.78}], "agreement": {"BEB on G₀W₀'s levels against BEB on Hartree–Fock's levels": {"on_each_member's_sign": {"agree": 4, "disagree": 0}, "on_each_pair's_order": {"agree": 6, "disagree": 0}, "mean_difference": 0.667, "mean_absolute_difference_as_percent_of_the_mean_size": 9.1, "mean_absolute_difference_in_changes_between_members_as_percent_of_their_mean_size": 1.7}}}, {"quantity": "the mean static electronic polarisability, in Å³", "methods_and_checks": ["ωB97M-V without its VV10 term, in PySCF, with all electrons in x2c-TZVPPall and diffuse functions. The polarisability is the electronic part alone, from the dipole in small static fields. The check that follows covers only the members that are marked as within it. On 16 measured polarisabilities (of hydrides, halides, three metallocenes and OsO4), ωB97M-V is off by a mean of 0.31 Å³ (3.6%), which passes the limit of 6% that was set beforehand, as do its trends."], "members": [{"member": "BMe3", "ωB97M-V": 8.11}, {"member": "BMe2F", "ωB97M-V": 6.05}, {"member": "BMeF2", "ωB97M-V": 4.18}, {"member": "BF3", "note": "It's within the check.", "ωB97M-V": 2.41}]}]}